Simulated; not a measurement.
{"series": "Dopants on 3.12% of the P sites of InP (6.1×10²⁰ cm⁻³)", "what_changes": "the dopant", "about": "These values are gathered from the members' own records, and the series may have further members that aren't given here. A pair of members is compared in the methods that have both. The methods disagree on it if two put it in opposite orders, each by more than any stated margin, and it's otherwise too close to tell if one is within that margin. Signs are counted likewise. A percentage is null where the mean size is within the margin. Agreement between methods doesn't show that they're right.", "quantities": [{"quantity": "free electrons for each dopant, with holes negative", "methods_and_checks": ["Plane-wave PAW calculations in VASP 6.6.1 (our patched build) of ordered supercells with the undoped lattice, on r²SCAN's structures (with rVV10 in a layered host), with no spin–orbit coupling. Our own script unfolds their bands onto the host's."], "agreement": {"margin": 0.15, "all methods": {"on_each_pair's_order": {"agree": 45, "disagree": 0, "too_close_to_tell": 21}}, "r²SCAN against HSE06": {"on_each_pair's_order": {"agree": 45, "disagree": 0, "too_close_to_tell": 21}, "mean_difference": 0.0, "mean_absolute_difference_as_percent_of_the_mean_size": 0.0}, "TASK against HSE06": {"on_each_pair's_order": {"agree": 45, "disagree": 0, "too_close_to_tell": 21}, "mean_difference": 0.0, "mean_absolute_difference_as_percent_of_the_mean_size": 0.0}, "LAK against HSE06": {"on_each_pair's_order": {"agree": 45, "disagree": 0, "too_close_to_tell": 21}, "mean_difference": 0.0, "mean_absolute_difference_as_percent_of_the_mean_size": 0.0}}}, {"quantity": "the change in the gap between the host's band edges, at the undoped lattice, in eV", "methods_and_checks": ["Plane-wave PAW calculations in VASP 6.6.1 (our patched build) of ordered supercells with the undoped lattice, on r²SCAN's structures (with rVV10 in a layered host), with no spin–orbit coupling. Our own script unfolds their bands onto the host's. None of these functionals has the carriers' dynamical screening, which narrows a real doped crystal's gap, and only the hybrid has part of their exchange. The gap's narrowing by carriers missed our check: for Si in β-Ga₂O₃ and Zn in GaAs, HSE06 gave only about 12% of that inferred from measurements, and the meta-GGAs about 5%. For 11 isovalent dopants in tetrahedral hosts and In₂O₃, HSE06's change of gap, with the lattice free, always had the measured sign, and a median error of 0.02 eV, or 18% (15 to 34% in the meta-GGAs). It missed our check on the differences between one host's dopants. The array's shape matters. For 147 dopants in two shapes of cell, scaled to one concentration, r²SCAN's change of gap differed by a median of 0.012 eV (28% of it), and for one in ten by over 0.04 eV, or more than its own size. The edges are the host's own, at Γ and at Γ, and each is the mean of any states that the dopant splits, at one k-point of the cell. Its own states, a split-off one or another valley may lie further into the gap."], "agreement": {"margin": 0.01, "all methods": {"on_each_pair's_order": {"agree": 59, "disagree": 3, "too_close_to_tell": 4}}, "r²SCAN against HSE06": {"on_each_pair's_order": {"agree": 59, "disagree": 0, "too_close_to_tell": 7}, "mean_difference": 0.012, "mean_absolute_difference_as_percent_of_the_mean_size": 13.5}, "TASK against HSE06": {"on_each_pair's_order": {"agree": 61, "disagree": 1, "too_close_to_tell": 4}, "mean_difference": -0.0255, "mean_absolute_difference_as_percent_of_the_mean_size": 27.8}, "LAK against HSE06": {"on_each_pair's_order": {"agree": 60, "disagree": 2, "too_close_to_tell": 4}, "mean_difference": -0.0166, "mean_absolute_difference_as_percent_of_the_mean_size": 24.4}}}, {"quantity": "the change in the gap once the lattice is free, in eV", "methods_and_checks": ["Plane-wave PAW calculations in VASP 6.6.1 (our patched build) of ordered supercells with the undoped lattice, on r²SCAN's structures (with rVV10 in a layered host), with no spin–orbit coupling. Our own script unfolds their bands onto the host's. None of these functionals has the carriers' dynamical screening, which narrows a real doped crystal's gap, and only the hybrid has part of their exchange. The gap's narrowing by carriers missed our check: for Si in β-Ga₂O₃ and Zn in GaAs, HSE06 gave only about 12% of that inferred from measurements, and the meta-GGAs about 5%. For 11 isovalent dopants in tetrahedral hosts and In₂O₃, HSE06's change of gap, with the lattice free, always had the measured sign, and a median error of 0.02 eV, or 18% (15 to 34% in the meta-GGAs). It missed our check on the differences between one host's dopants. The array's shape matters. For 147 dopants in two shapes of cell, scaled to one concentration, r²SCAN's change of gap differed by a median of 0.012 eV (28% of it), and for one in ten by over 0.04 eV, or more than its own size. The edges are the host's own, at Γ and at Γ, and each is the mean of any states that the dopant splits, at one k-point of the cell. Its own states, a split-off one or another valley may lie further into the gap. To that is added the undoped host's change of gap, in r²SCAN, under the strain that would free the doped cell."], "agreement": {"margin": 0.01, "all methods": {"on_each_pair's_order": {"agree": 55, "disagree": 1, "too_close_to_tell": 10}}, "r²SCAN against HSE06": {"on_each_pair's_order": {"agree": 56, "disagree": 0, "too_close_to_tell": 10}, "mean_difference": 0.0122, "mean_absolute_difference_as_percent_of_the_mean_size": 11.6}, "TASK against HSE06": {"on_each_pair's_order": {"agree": 56, "disagree": 0, "too_close_to_tell": 10}, "mean_difference": -0.0253, "mean_absolute_difference_as_percent_of_the_mean_size": 23.8}, "LAK against HSE06": {"on_each_pair's_order": {"agree": 57, "disagree": 1, "too_close_to_tell": 8}, "mean_difference": -0.0166, "mean_absolute_difference_as_percent_of_the_mean_size": 21.1}}}, {"quantity": "the Fermi level's depth into the valence band, in eV", "methods_and_checks": ["Plane-wave PAW calculations in VASP 6.6.1 (our patched build) of ordered supercells with the undoped lattice, on r²SCAN's structures (with rVV10 in a layered host), with no spin–orbit coupling. Our own script unfolds their bands onto the host's. The rise of the absorption edge, or of the Fermi level over the valence edge, missed our check: for 10 donors in oxides and GaN, HSE06's was always above the measured one, by a median of 0.24 eV, or 82%, and the meta-GGAs' by 0.23 to 0.29 eV. It had the right order in 39 of the 41 pairs of one lab's samples that differ by over 0.05 eV. Between two shapes of cell, for 120 donors and acceptors in r²SCAN, the dopant's effect on the Fermi level differed by a median of 0.006 eV (2% of its depth), and for one in ten by over 0.04 eV (9%). Its effect on the mass differed by under 4% of the mass for nine in ten."], "agreement": {"margin": 0.03, "all methods": {"on_each_pair's_order": {"agree": 0, "disagree": 0, "too_close_to_tell": 3}}, "r²SCAN against HSE06": {"on_each_pair's_order": {"agree": 0, "disagree": 0, "too_close_to_tell": 3}, "mean_difference": -0.008, "mean_absolute_difference_as_percent_of_the_mean_size": 4.8}, "TASK against HSE06": {"on_each_pair's_order": {"agree": 0, "disagree": 0, "too_close_to_tell": 3}, "mean_difference": -0.003, "mean_absolute_difference_as_percent_of_the_mean_size": 1.8}, "LAK against HSE06": {"on_each_pair's_order": {"agree": 0, "disagree": 0, "too_close_to_tell": 3}, "mean_difference": -0.0217, "mean_absolute_difference_as_percent_of_the_mean_size": 13.1}}}, {"quantity": "the holes' optical mass, in free electron masses", "methods_and_checks": ["Plane-wave PAW calculations in VASP 6.6.1 (our patched build) of ordered supercells with the undoped lattice, on r²SCAN's structures (with rVV10 in a layered host), with no spin–orbit coupling. Our own script unfolds their bands onto the host's. The masses missed our check against measured plasma energies: for 10 pairs of host and dopant, HSE06's median error was 32%, and the meta-GGAs' 19 to 34%. In HSE06, Mo in In₂O₃ got no mass, and counts as a miss. P in Ge was within 1%, Sn in In₂O₃ about 10% too light, C in GaAs 45% too heavy, and Nb in SrTiO₃ 65% too light. Two labs' masses for Al in ZnO themselves differ by a factor of 1.8. Between two shapes of cell, for 120 donors and acceptors in r²SCAN, the dopant's effect on the Fermi level differed by a median of 0.006 eV (2% of its depth), and for one in ten by over 0.04 eV (9%). Its effect on the mass differed by under 4% of the mass for nine in ten."], "agreement": {"margin": 0.04, "all methods": {"on_each_pair's_order": {"agree": 0, "disagree": 0, "too_close_to_tell": 3}}, "r²SCAN against HSE06": {"on_each_pair's_order": {"agree": 0, "disagree": 0, "too_close_to_tell": 3}, "mean_difference": 0.0187, "mean_absolute_difference_as_percent_of_the_mean_size": 3.8}, "TASK against HSE06": {"on_each_pair's_order": {"agree": 0, "disagree": 0, "too_close_to_tell": 3}, "mean_difference": 0.00667, "mean_absolute_difference_as_percent_of_the_mean_size": 1.4}, "LAK against HSE06": {"on_each_pair's_order": {"agree": 0, "disagree": 0, "too_close_to_tell": 3}, "mean_difference": 0.0623, "mean_absolute_difference_as_percent_of_the_mean_size": 12.8}}}, {"quantity": "the holes' optical mass over that of the undoped host's rigid bands with as many, less one, in %"}, {"quantity": "the rise of the vertical absorption edge with holes, at the undoped lattice, in eV", "methods_and_checks": ["Plane-wave PAW calculations in VASP 6.6.1 (our patched build) of ordered supercells with the undoped lattice, on r²SCAN's structures (with rVV10 in a layered host), with no spin–orbit coupling. Our own script unfolds their bands onto the host's. None of these functionals has the carriers' dynamical screening, which narrows a real doped crystal's gap, and only the hybrid has part of their exchange. The rise of the absorption edge, or of the Fermi level over the valence edge, missed our check: for 10 donors in oxides and GaN, HSE06's was always above the measured one, by a median of 0.24 eV, or 82%, and the meta-GGAs' by 0.23 to 0.29 eV. It had the right order in 39 of the 41 pairs of one lab's samples that differ by over 0.05 eV."], "agreement": {"margin": 0.03, "all methods": {"on_each_pair's_order": {"agree": 1, "disagree": 0, "too_close_to_tell": 2}}, "r²SCAN against HSE06": {"on_each_pair's_order": {"agree": 1, "disagree": 0, "too_close_to_tell": 2}, "mean_difference": 0.0113, "mean_absolute_difference_as_percent_of_the_mean_size": 5.8}, "TASK against HSE06": {"on_each_pair's_order": {"agree": 1, "disagree": 0, "too_close_to_tell": 2}, "mean_difference": -0.022, "mean_absolute_difference_as_percent_of_the_mean_size": 11.3}, "LAK against HSE06": {"on_each_pair's_order": {"agree": 2, "disagree": 0, "too_close_to_tell": 1}, "mean_difference": -0.038, "mean_absolute_difference_as_percent_of_the_mean_size": 19.5}}}, {"quantity": "the lattice's mean linear strain over the dopants' density, in Å³", "methods_and_checks": [{"for": ["C", "N", "O", "F", "Si", "Cl", "Ge", "As", "Sn", "Sb", "Bi"], "about": "r²SCAN in VASP 6.6.1 (our patched build): the stress of an ordered supercell, relaxed at the undoped lattice, over the host's stiffness. Against measured lattices, for 17 dopants in Si, Ge, diamond, GaAs, GaSb and two oxides, the median error in the strain over the dopants' density was 0.25 Å³, or 9%, with every sign right, which passed our check. In those oxides, Nb's in SrTiO₃ was 1% too large, and Sn's in In₂O₃ 37% too small. It has no layered host."}, {"for": ["S", "Se", "Te"], "about": "r²SCAN in VASP 6.6.1 (our patched build): the stress of an ordered supercell, relaxed at the undoped lattice, over the host's stiffness. Against measured lattices, for 17 dopants in Si, Ge, diamond, GaAs, GaSb and two oxides, the median error in the strain over the dopants' density was 0.25 Å³, or 9%, with every sign right, which passed our check. In those oxides, Nb's in SrTiO₃ was 1% too large, and Sn's in In₂O₃ 37% too small. It has no layered host. "}]}, {"quantity": "the scattering potential for holes, in eV Å³", "methods_and_checks": ["Plane-wave PAW calculations in VASP 6.6.1 (our patched build) of ordered supercells with the undoped lattice, on r²SCAN's structures (with rVV10 in a layered host), with no spin–orbit coupling. Our own script unfolds their bands onto the host's. The array folds host states near the valence edge onto each other, and the dopant's self-consistent potential mixes them. The scattering potential is the root-mean-square matrix element between those that first become nearly level, about 0.23 eV from the edge and 0.53 Å⁻¹ apart, times the cell's volume. Where a second band is nearly level at the same wavevector, the mean includes the element with it too, which may be zero by symmetry. In the Born approximation the rate of scattering between them goes as its square. It isn't a mobility, and says nothing of scattering between other states. It's left out where the dopant mixes them strongly with further levels. It hasn't been checked against measurements."], "agreement": {"margin": 10.0, "all methods": {"on_each_pair's_order": {"agree": 3, "disagree": 0}}, "r²SCAN against HSE06": {"on_each_pair's_order": {"agree": 3, "disagree": 0}, "mean_difference": -6.67, "mean_absolute_difference_as_percent_of_the_mean_size": 7.1}, "TASK against HSE06": {"on_each_pair's_order": {"agree": 3, "disagree": 0}, "mean_difference": 1.0, "mean_absolute_difference_as_percent_of_the_mean_size": 1.1}, "LAK against HSE06": {"on_each_pair's_order": {"agree": 3, "disagree": 0}, "mean_difference": 0.667, "mean_absolute_difference_as_percent_of_the_mean_size": 0.7}}}, {"quantity": "the gap between the cell's own filled and empty bands, at the undoped lattice, in eV", "methods_and_checks": ["Plane-wave PAW calculations in VASP 6.6.1 (our patched build) of ordered supercells with the undoped lattice, on r²SCAN's structures (with rVV10 in a layered host), with no spin–orbit coupling. Our own script unfolds their bands onto the host's. It's over the k-points that were run, and counts the dopant's own bands. It's negative where they overlap, and isn't given where the carriers are clearly free or a band is partly filled. "], "agreement": {"margin": 0.01, "all methods": {"on_each_pair's_order": {"agree": 14, "disagree": 1}}, "HSE06 against TASK": {"on_each_pair's_order": {"agree": 14, "disagree": 1}, "mean_difference": -0.344, "mean_absolute_difference_as_percent_of_the_mean_size": 20.8}, "r²SCAN against TASK": {"on_each_pair's_order": {"agree": 14, "disagree": 1}, "mean_difference": -0.657, "mean_absolute_difference_as_percent_of_the_mean_size": 39.7}, "LAK against TASK": {"on_each_pair's_order": {"agree": 14, "disagree": 1}, "mean_difference": -0.197, "mean_absolute_difference_as_percent_of_the_mean_size": 11.9}}}, {"quantity": "the Fermi level's depth into the conduction band, in eV", "methods_and_checks": ["Plane-wave PAW calculations in VASP 6.6.1 (our patched build) of ordered supercells with the undoped lattice, on r²SCAN's structures (with rVV10 in a layered host), with no spin–orbit coupling. Our own script unfolds their bands onto the host's. The rise of the absorption edge, or of the Fermi level over the valence edge, missed our check: for 10 donors in oxides and GaN, HSE06's was always above the measured one, by a median of 0.24 eV, or 82%, and the meta-GGAs' by 0.23 to 0.29 eV. It had the right order in 39 of the 41 pairs of one lab's samples that differ by over 0.05 eV. Between two shapes of cell, for 120 donors and acceptors in r²SCAN, the dopant's effect on the Fermi level differed by a median of 0.006 eV (2% of its depth), and for one in ten by over 0.04 eV (9%). Its effect on the mass differed by under 4% of the mass for nine in ten."], "agreement": {"margin": 0.03, "all methods": {"on_each_pair's_order": {"agree": 1, "disagree": 0, "too_close_to_tell": 2}}, "r²SCAN against HSE06": {"on_each_pair's_order": {"agree": 1, "disagree": 0, "too_close_to_tell": 2}, "mean_difference": -0.0743, "mean_absolute_difference_as_percent_of_the_mean_size": 7.3}, "TASK against HSE06": {"on_each_pair's_order": {"agree": 1, "disagree": 0, "too_close_to_tell": 2}, "mean_difference": -0.249, "mean_absolute_difference_as_percent_of_the_mean_size": 24.6}, "LAK against HSE06": {"on_each_pair's_order": {"agree": 1, "disagree": 0, "too_close_to_tell": 2}, "mean_difference": -0.173, "mean_absolute_difference_as_percent_of_the_mean_size": 17.1}}}, {"quantity": "the electrons' optical mass, in free electron masses", "methods_and_checks": ["Plane-wave PAW calculations in VASP 6.6.1 (our patched build) of ordered supercells with the undoped lattice, on r²SCAN's structures (with rVV10 in a layered host), with no spin–orbit coupling. Our own script unfolds their bands onto the host's. The masses missed our check against measured plasma energies: for 10 pairs of host and dopant, HSE06's median error was 32%, and the meta-GGAs' 19 to 34%. In HSE06, Mo in In₂O₃ got no mass, and counts as a miss. P in Ge was within 1%, Sn in In₂O₃ about 10% too light, C in GaAs 45% too heavy, and Nb in SrTiO₃ 65% too light. Two labs' masses for Al in ZnO themselves differ by a factor of 1.8. Between two shapes of cell, for 120 donors and acceptors in r²SCAN, the dopant's effect on the Fermi level differed by a median of 0.006 eV (2% of its depth), and for one in ten by over 0.04 eV (9%). Its effect on the mass differed by under 4% of the mass for nine in ten."], "agreement": {"margin": 0.02, "all methods": {"on_each_pair's_order": {"agree": 0, "disagree": 0, "too_close_to_tell": 3}}, "r²SCAN against HSE06": {"on_each_pair's_order": {"agree": 0, "disagree": 0, "too_close_to_tell": 3}, "mean_difference": 0.003, "mean_absolute_difference_as_percent_of_the_mean_size": 1.1}, "TASK against HSE06": {"on_each_pair's_order": {"agree": 0, "disagree": 0, "too_close_to_tell": 3}, "mean_difference": 0.0107, "mean_absolute_difference_as_percent_of_the_mean_size": 4.0}, "LAK against HSE06": {"on_each_pair's_order": {"agree": 0, "disagree": 0, "too_close_to_tell": 3}, "mean_difference": 0.0273, "mean_absolute_difference_as_percent_of_the_mean_size": 10.2}}}, {"quantity": "the electrons' optical mass over that of the undoped host's rigid bands with as many, less one, in %"}, {"quantity": "the rise of the vertical absorption edge with electrons, at the undoped lattice, in eV", "methods_and_checks": ["Plane-wave PAW calculations in VASP 6.6.1 (our patched build) of ordered supercells with the undoped lattice, on r²SCAN's structures (with rVV10 in a layered host), with no spin–orbit coupling. Our own script unfolds their bands onto the host's. None of these functionals has the carriers' dynamical screening, which narrows a real doped crystal's gap, and only the hybrid has part of their exchange. The rise of the absorption edge, or of the Fermi level over the valence edge, missed our check: for 10 donors in oxides and GaN, HSE06's was always above the measured one, by a median of 0.24 eV, or 82%, and the meta-GGAs' by 0.23 to 0.29 eV. It had the right order in 39 of the 41 pairs of one lab's samples that differ by over 0.05 eV."], "agreement": {"margin": 0.03, "all methods": {"on_each_pair's_order": {"agree": 0, "disagree": 0, "too_close_to_tell": 3}}, "r²SCAN against HSE06": {"on_each_pair's_order": {"agree": 0, "disagree": 0, "too_close_to_tell": 3}, "mean_difference": -0.0567, "mean_absolute_difference_as_percent_of_the_mean_size": 5.4}, "TASK against HSE06": {"on_each_pair's_order": {"agree": 0, "disagree": 0, "too_close_to_tell": 3}, "mean_difference": -0.252, "mean_absolute_difference_as_percent_of_the_mean_size": 24.1}, "LAK against HSE06": {"on_each_pair's_order": {"agree": 0, "disagree": 0, "too_close_to_tell": 3}, "mean_difference": -0.165, "mean_absolute_difference_as_percent_of_the_mean_size": 15.8}}}, {"quantity": "the scattering potential for electrons, in eV Å³", "methods_and_checks": ["Plane-wave PAW calculations in VASP 6.6.1 (our patched build) of ordered supercells with the undoped lattice, on r²SCAN's structures (with rVV10 in a layered host), with no spin–orbit coupling. Our own script unfolds their bands onto the host's. The array folds host states near the conduction edge onto each other, and the dopant's self-consistent potential mixes them. The scattering potential is the root-mean-square matrix element between those that first become nearly level, about 0.90 eV from the edge and 0.93 Å⁻¹ apart, times the cell's volume. Where a second band is nearly level at the same wavevector, the mean includes the element with it too, which may be zero by symmetry. In the Born approximation the rate of scattering between them goes as its square. It isn't a mobility, and says nothing of scattering between other states. It's left out where the dopant mixes them strongly with further levels. It hasn't been checked against measurements."], "agreement": {"margin": 10.0, "all methods": {"on_each_pair's_order": {"agree": 14, "disagree": 0, "too_close_to_tell": 7}}, "r²SCAN against HSE06": {"on_each_pair's_order": {"agree": 15, "disagree": 0, "too_close_to_tell": 6}, "mean_difference": -3.0, "mean_absolute_difference_as_percent_of_the_mean_size": 5.9}, "TASK against HSE06": {"on_each_pair's_order": {"agree": 15, "disagree": 0, "too_close_to_tell": 6}, "mean_difference": 0.143, "mean_absolute_difference_as_percent_of_the_mean_size": 6.8}, "LAK against HSE06": {"on_each_pair's_order": {"agree": 14, "disagree": 0, "too_close_to_tell": 7}, "mean_difference": -2.0, "mean_absolute_difference_as_percent_of_the_mean_size": 10.1}}}]}